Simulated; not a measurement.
{"formula": "SnO2", "space_group": "P4_2/mnm", "property": "band gap under pressure", "method": {"name": "r²SCAN, from cells of slightly less and more volume with the shape and atoms relaxed, at 0 K", "program": "dft", "known_error": "In our tests of r²SCAN on nine mostly stiff crystals without moments, the gap's dE/d ln V was on average 1.0 eV from the measured one and its dE/dP 7 meV per GPa, though a soft crystal's error per GPa can be many times that."}, "notes": ["The slopes leave out spin–orbit coupling, which can change them.", "The remaining notes are on the crystal's structure and ground state.", "The gap of an oxide of Zn, Cd, In or tetravalent Sn in r²SCAN is often half the real one."], "values": {"gap_slope_with_pressure_meV_per_GPa": 53.3, "gap_slope_with_log_volume_eV": -10.8, "least_direct_gap_slope_with_log_volume_eV": -10.8, "hydrostatic_bulk_modulus_GPa": 203}, "measured": ["The measured bulk modulus is 203 GPa, at a pressure of 0.1 GPa (quoted by Casali et al., Journal of Physics: Condensed Matter, 2013).", "Crystals usually soften as they warm, so a modulus that is measured at room temperature tends to lie below the true one at 0 K.", "Measured: bulk modulus 212.3 GPa (rutile).", "Measured: bulk modulus 218 GPa (rutile, K' assumed 7)."], "structure": {"cell": {"a": 4.76, "c": 3.201}, "sites": [["Sn", "2a", 0, 0, 0], ["O", "4f", 0.3059, 0.3059, 0]], "relaxed_in": "r²SCAN", "starting_structure": "a measured one from the Crystallography Open Database"}, "ground_state": {"method": "r²SCAN", "program": "dft", "energy_above_hull_meV_per_atom": 0, "band_gap_eV": 1.77, "band_gap_with_spin_orbit_eV": 1.77, "magnetic_order": "none"}, "notes_on_the_results": {"notes": ["With 2% less and more volume (steps of 0.02 in ln V), and the shape and atoms relaxed, the pressure changes by +4.28 and −3.85 GPa, which is a bulk modulus of 203 GPa. Each 1% of volume changes a by 0.41% and c by 0.18%.", "The r²SCAN gap changes by +222 meV when squeezed and by −212 meV when stretched, so dE/d ln V is −10.84 eV and dE/dP is 53.3 meV per GPa.", "The gap stays direct, so the least direct gap has nearly the same slope."]}, "run_times": {"this_property": ["r²SCAN relaxation in a fixed cell, 5 runs (6 atoms, 504 k-points): from 6 s (1 step) to 17 s (3 steps) on 4 vCPUs, summing to 52 s.", "r²SCAN single point with band energies, 3 runs (6 atoms, 175 k-points): from 4 s (bands at 46 k-points) to 5 s (bands at 54 k-points) on 4 vCPUs, summing to 14 s.", "Together these used 4.4 vCPU-minutes."]}}